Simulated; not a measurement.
{"formula": "Fe3CoAl4", "space_group": "P4/mmm", "property": "magnetocrystalline anisotropy and orbital moments", "method": {"name": "r²SCAN with spin–orbit coupling, in the projected form, by second variation, summed by tetrahedra", "program": "dft", "known_error": "On 20 ferromagnetic metals in our tests, given their measured structures and orders, it had the measured easy direction for 16 and the anisotropy constant within a factor of two for 10, but another order can reverse its sign. r²SCAN has no unique form for spins that can tilt. On 60 random magnets with small cells, in the DFT code but with smearing, older PAW data and coarser k-meshes, the spin–orbit part in its multicollinear form, which we trust less, differed from the projected form's by a median of 21%, and had the other sign for 6. In the projected form, second variation came within 10% of self-consistent runs for 56 of the 58 of those that had both."}, "notes": ["The anisotropy is for 0 K, and includes the dipolar energy. We haven't tested the orbital moments against measurements.", "The remaining notes are on the crystal's structure and ground state.", "r²SCAN puts the magnetic metals Cr, Fe and Co too low in energy beside many of their compounds, so one that has been made can seem unstable, most of all where that element is among its competing phases.", "r²SCAN can give a metal moments that are too large, or that the real one lacks, and can choose the wrong order."], "caution": "The crystal's structure or ground state is in some doubt; see the notes after the results.", "structure": {"cell": {"a": 2.761, "c": 12.864}, "sites": [["Fe", "1a", 0, 0, 0], ["Fe", "2g", 0, 0, 0.2579], ["Co", "1b", 0, 0, 0.5], ["Al", "2h", 0.5, 0.5, 0.1291], ["Al", "2h", 0.5, 0.5, 0.3861]], "relaxed_in": "r²SCAN", "starting_structure": "a calculated one from the Alexandria database"}, "values": {"anisotropy_constant_MJ_per_m3": -0.34, "anisotropy_energy_meV_per_magnetic_atom": -0.052, "easy_plane_at_right_angles_to": "c", "direction_is_clear_of_the_k_point_error": true, "orbital_moments_μB": {"spins along c": {"Fe1": 0.042, "Fe2": 0.042, "Co": 0.025}, "spins along a": {"Fe1": 0.046, "Fe2": 0.045, "Co": 0.03}}}, "ground_state": {"method": "r²SCAN", "program": "dft", "energy_above_hull_meV_per_atom": 15, "magnetic_order": "antiferromagnetic"}, "notes_on_the_results": {"notes": ["In the calculated order, spins are opposed in all of the Co–Co pairs at 2.76 Å and in all of the Fe1–Fe1 pairs at 2.76 Å. An element's sites are numbered as they come in the structure. The real crystal's pattern can be another.", "Spin–orbit coupling is added to the collinear state by second variation. In r²SCAN the spin moments within atomic spheres are Fe1 ±2.18, Fe2 ±2.13, Co ±0.71 μB. The magnetic atoms are taken to be those of Fe1, Fe2 and Co.", "The spins lie in the plane at right angles to c. Along c they cost 0.052 meV per magnetic atom more, so K = −0.341 MJ/m³, to within about 0.028 from the k-points and how they are summed.", "In meV per magnetic atom, the energy along a less that along c is made of −0.073 from spin–orbit coupling in second variation with smearing, −0.001 from removing the smearing and +0.022 from the dipolar fields between the atoms (without a sample's shape). Half the change in each element's spin–orbit energy is Fe −0.073, Co +0.008, Al −0.007. That splits what two elements cause together equally between them, and would add up to the first part if second order were exact.", "Orbital moments are means over a site's atoms, projected on orthogonalised (Löwdin) atomic orbitals, in second variation, and positive where parallel to the atom's spin.", "The dipolar part is summed over the spin density of the run without spin–orbit coupling. It leaves out each atom's field on itself, taking an atom to be all the points that lie nearest to it. With touching spheres as the atoms, it would be +0.019 meV per magnetic atom, in place of +0.022.", "In its projected form, r²SCAN sees the spin density only along the direction that is being tested, so a tilt of the spins away from that direction has no exchange field.", "The finest k-mesh has 1,600 points. The directions' energies are summed on it by tetrahedra, which have no smearing but converge more slowly with the k-mesh. The density, the spin and orbital moments and the elements' shares have a Gaussian smearing of 0.1 eV. The PAW data and the cutoff, of 561 eV, are the defaults of the DFT code.", "The remaining notes are on the crystal's structure and ground state.", "Against the structure on which the magnetic orders were first compared, the lowest one's relaxation strains the crystal by up to 6.5% and shifts atoms by up to 0.07 Å."]}, "run_times": {"this_property": ["r²SCAN single point (16 atoms, 200 k-points, spin-polarised): 32 s on 4 vCPUs (Intel Xeon).", "NumPy and SciPy, dipolar sum over the spin density: 11 s on 4 vCPUs (Intel Xeon).", "r²SCAN single point with force-theorem magnetic anisotropy, continued from the converged state (16 atoms, 200 k-points, 1,600-point k-mesh for the non-self-consistent bands, spin-polarised): 7.6 min on 4 vCPUs (Intel Xeon).", "Together these used 33 vCPU-minutes."]}}